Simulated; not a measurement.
{"formula": "NbAs", "space_group": "I4_1md", "property": "thermal expansion", "method": {"name": "the quasi-harmonic approximation to first order (Grüneisen's relation), by finite displacements in r²SCAN", "program": "Our DFT code for the forces and stresses, with our own scripts for the phonons and their sums", "known_error": "In our test of r²SCAN on 24 metals, mostly elements, the mean coefficient near 300 K was typically 10% from the measured one, and nine in ten were within 27%, while along an axis r²SCAN and PBEsol differed by up to 7 × 10⁻⁶/K in seven metals, and by 17 in a layered one."}, "notes": ["The phonons are frozen waves at 6 special wavevectors, in supercells of up to 16 atoms, with the crystal pulled and pushed by up to 0.8%.", "The modes and the stiffness are kept as at 0 K, so above 300 K a real crystal's coefficient usually rises further than these do.", "The full quasi-harmonic approximation, which lets the crystal soften as it swells, is no surer than the first order. Here it takes each frequency as a straight line in the strain, which raised its value by 1 to 8% in our test on seven cubic crystals.", "In our test, a finer set of wavevectors typically moved the Grüneisen parameter of a group of modes by under 0.1, but by up to 0.4, and its mean frequency by up to 6%.", "In a metal the axes are much less sure than their mean.", "Left out are defects, melting and other changes of phase, and any anharmonicity beyond the modes' shift with strain.", "The electrons are smeared by 0.25 eV, which weakens any anomaly that comes from the Fermi surface.", "A mean coefficient is over the directions, and at one temperature unless a range is named. The bulk moduli are Reuss's bound. Those at 0 and 300 K are the static lattice's at those temperatures' volumes, so they have only the softening that comes from swelling. The modes are grouped by frequency, and their Grüneisen parameters are weighted by heat capacity. Those, the thermal pressures and any compliances are at the volume of 0 K with zero-point motion, and the mean coefficient is the thermal pressure over three times the modulus there."], "caution": "The crystal's structure or ground state is in some doubt; see the notes after the results.", "values": {"mean_linear_expansion_at_300_K_1e-6_per_K": 6.5, "expansion_by_axis_at_300_K_1e-6_per_K": {"a": 6.3, "b": 6.3, "c": 7.0}, "thermal_pressure_by_axis_at_300_K_MPa_per_K": {"a": 3.5, "b": 3.5, "c": 3.0}, "compliances_at_0_K_per_TPa": {"S11 + S12": 3.13, "S13": -1.5, "S33": 5.7}, "mean_linear_expansion_by_temperature_1e-6_per_K": {"100 K": 3.5, "200 K": 5.8, "300 K": 6.5, "400 K": 6.8, "500 K": 6.9, "700 K": 7.1, "1000 K": 7.2, "1300 K": 7.3}, "mean_linear_expansion_from_300_to_1000_K_1e-6_per_K": 7.0, "fully_quasi_harmonic_expansion_at_300_K_1e-6_per_K": 6.7, "mean_gruneisen_parameter_at_300_K": 1.51, "mean_frequency_by_third_of_the_modes_cm-1": {"lowest": 133, "middle": 213, "highest": 264}, "gruneisen_parameter_by_third_of_the_modes": {"lowest": 1.1, "middle": 1.6, "highest": 1.9}, "part_of_mean_expansion_by_third_of_the_modes_1e-6_per_K": {"lowest": 1.6, "middle": 2.3, "highest": 2.5}, "thermal_pressure_at_300_K_MPa_per_K": 3.3, "zero_point_swelling_percent_of_volume": 0.33, "volume_at_300_K_Å3_per_atom": 17.71, "density_at_300_K_g_per_cm3": 7.87, "static_bulk_modulus_GPa": 169, "bulk_modulus_at_0_K_GPa": 167, "bulk_modulus_at_300_K_GPa": 165, "heat_capacity_at_constant_pressure_at_300_K_J_per_K_mol_atoms": 23.2, "specific_heat_at_300_K_J_per_g_K": 0.277, "electrons_part_of_heat_capacity_J_per_K_mol_atoms": 0.1}, "measured": ["The measured heat capacity is 23.04 J/(K·mol of atoms), at 300 K, by thermal relaxation calorimetry (Luo et al., arXiv:1510.08538, 2015).", "Measured: bulk modulus 179.6 GPa (tetragonal, powder, 300 K, high-pressure XRD).", "Measured: bulk modulus 180 GPa (tetragonal, high-pressure XRD).", "Measured: density 7.93 g/cm³ (tetragonal).", "Measured: heat capacity 46.08 J/(mol K) (Weyl semimetal phase, single crystal, 300 K, thermal relaxation calorimetry).", "Measured: heat capacity 23.04 J/(K·mol of atoms) (Weyl semimetal phase, single crystal, 300 K, thermal relaxation calorimetry).", "Measured: volume 17.39 Å³/atom (diffraction)."], "structure": {"cell": {"a": 3.458, "c": 11.763}, "sites": [["Nb", "4a", 0, 0, 0], ["As", "4a", 0, 0, 0.4178]], "relaxed_in": "r²SCAN", "starting_structure": "a measured one from the Crystallography Open Database"}, "ground_state": {"method": "r²SCAN", "program": "our DFT code", "energy_above_hull_meV_per_atom": 0, "magnetic_order": "none"}, "notes_on_the_results": {"notes": ["The wavevectors were chosen by the learned potentials PET-OMAD and PET-MAD, which give 7.7 and 7.1 × 10⁻⁶/K for the mean coefficient, on structures that the potentials relaxed and DFT didn't. In our tests such a set typically missed a denser one's mean coefficient by 1%, and one time in ten by 4%, and an axis by three times as much.", "No mode at these wavevectors has a negative Grüneisen parameter.", "In DFT the crystal passes our test of stability at the wavevectors that give these numbers, near the volume that zero-point motion gives it. It is stable throughout the zone in the learned potentials PET-OMAD, PET-MAD and PET-OMat, on structures that the potentials relaxed and DFT didn't.", "A separate calculation of its harmonic spectrum, by frozen waves, found no imaginary mode at its own wavevectors.", "The remaining notes are on the crystal's structure and ground state.", "Only estimates put some other structures of this formula higher, so one may still be lower. They rest partly on a stored DFT result in ABINIT's r²SCAN, shifted by a fit to the scale of our DFT code's r²SCAN, and partly on a structure that a learned potential relaxed, and DFT didn't.", "The ground state's bands, in r²SCAN, touch or overlap only slightly, and that functional can close a real gap."]}, "run_times": {"this_property": ["The learned potential PET-OMAD, relaxation, and quasi-harmonic phonons in supercells (4-atom unit cell): 63 s on 4 vCPUs (AMD EPYC).", "The learned potential PET-MAD, relaxation, and quasi-harmonic phonons in supercells (4-atom unit cell): 96 s on 4 vCPUs (AMD EPYC).", "The learned potential PET-OMat, relaxation, and quasi-harmonic phonons in supercells (4-atom unit cell): 63 s on 4 vCPUs (AMD EPYC).", "Our DFT code, r²SCAN single point, 12 runs (4 atoms, 1,944 k-points): 9 to 25 s each on 4 vCPUs (AMD EPYC), summing to 2.2 min.", "Our DFT code, r²SCAN single point, 144 runs (16 atoms): from 12 s (100 k-points) to 59 s (140 k-points) on 16 vCPUs, summing to 53 min.", "Together these used 14 vCPU-hours."]}}